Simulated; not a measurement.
{"formula": "Ce2Ta2O7Cl2", "space_group": "C2/m", "property": "effective masses", "method": {"name": "r²SCAN+U without spin–orbit coupling or phonons, as the bare bands' conductivity masses, averaged over each edge's carriers at 300 K", "program": "The DFT code and BoltzTraP2 26.3.1"}, "notes": ["A carrier's mass is the harmonic mean over directions.", "The distance to the next band is the least at one k-point, among the states within 0.1 eV of the edge.", "The masses are averaged over magnetic domains.", "Spin–orbit coupling on its heavy atoms can change the masses markedly.", "The moments are held in their order, which a real crystal may have lost at 300 K. Another order, even of nearly the same energy, can halve or double a heavy mass.", "Values are capped at 50 mₑ. A heavier mass is only rough, and the interpolation's noise can make it far too light.", "These masses can depend strongly on the U, and with the same U two codes differed by a quarter in one of our tests. Real carriers in such a crystal may hop as small polarons, which are left out.", "The remaining notes are on the crystal's structure and ground state.", "In our tests on UO₂, CeO₂ and CeF₃, the gap in r²SCAN+U was about 1 to 3 eV too narrow (against the measured gaps in Chen and Kaltsoyannis, J. Phys. Chem. C 126, 11426, 2022; Lukens et al., Chemical Science, 2023; and Itoh et al., Journal of Luminescence, 2009).", "r²SCAN+U can choose the wrong magnetic order, or give one to a crystal that really has none."], "caution": "Some of these results are doubtful; see the notes after them.", "values": {"electron_mass_mₑ": 2.8, "electron_masses_by_direction_mₑ": {"along b": 1.1, "at 2° from c": 9.6, "at 2° from the normal to the bc plane": 22}, "electron_density_of_states_mass_mₑ": 5.6, "effective_density_of_conduction_states_at_300_K_per_cm3": 3.3e+20, "distance_to_the_next_conduction_band_of_its_spin_eV": 0.36, "hole_mass_mₑ": "over 50", "hole_masses_by_direction_mₑ": {"at 22° from the normal to the ab plane": "over 50", "along b": "over 50", "at 3° from [10−1]": "over 50"}, "hole_density_of_states_mass_mₑ": 22, "effective_density_of_valence_states_at_300_K_per_cm3": 2.7e+21, "distance_to_the_next_valence_band_of_its_spin_eV": 0.01}, "structure": {"cell": {"a": 15.508, "b": 3.947, "c": 6.921, "beta": 113.51}, "sites": [["Ce", "4i", 0.3085, 0, 0.3375], ["Ta", "4i", 0.034, 0, 0.2975], ["O", "2a", 0, 0, 0], ["O", "4i", 0.0798, 0, 0.6513], ["O", "4i", 0.1733, 0, 0.4286], ["O", "4i", 0.4561, 0, 0.6678], ["Cl", "4i", 0.3224, 0, 0.933]], "relaxed_in": "r²SCAN+U (U = 1 eV on Ce)", "starting_structure": "a calculated one, made by putting other elements into a structure from the Materials Project or the Crystallography Open Database and relaxing it with the learned potential PET-OMat"}, "ground_state": {"method": "r²SCAN+U", "program": "dft", "energy_above_hull_meV_per_atom": 0, "magnetic_order": "antiferromagnetic", "kind_of_order_is_decided_in_this_method": false}, "notes_on_the_results": {"notes": ["Holes: 56 mₑ at 22° from the normal to the ab plane, 71 along b and 260 at 3° from [10−1], with a harmonic mean of 84. Their density-of-states mass, with all bands and valleys, is 22.4 mₑ. At the edge's own wavevector, the next band of its spin lies 0.09 eV lower. Among the states within 0.1 eV of the edge, that vertical distance falls to about 0.01 eV.", "The gap of these bands, 1.15 eV, is well under HSE06's, 2.56, so their edges may be other states than the real ones, or have other shapes.", "The conduction band may be cerium's 4f, which r²SCAN misplaces.", "The magnetic cell is twice as large as the crystal's primitive cell. That folds the bands, so the next band can be the same one, brought from another wavevector.", "The remaining notes are on the crystal's structure and ground state.", "The magnetic order is undecided, since the lowest states are too close to rank with confidence."], "on_the_method": {"known_error": "We have no test on magnets or on bands as narrow as its holes', whose masses depend strongly on the functional and the U, and whose real carriers often hop as small polarons."}}, "run_times": {"this_property": ["r²SCAN+U single point with band energies, 5 runs (26 atoms, 96 k-points, spin-polarised): from 73 s (bands at 92 k-points) to 5.9 min (bands at 301 k-points) on 16 vCPUs, summing to 17 min.", "BoltzTraP2, band interpolation and Boltzmann transport (26 atoms, 8 bands, 625 irreducible k-points): 12 s on 4 vCPUs (AMD EPYC).", "Together these used 4.4 vCPU-hours."]}}